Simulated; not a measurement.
{"formula": "CaPt2Si3", "space_group": "C2/m", "property": "Bader charges", "method": {"name": "r²SCAN, with Bader's analysis of the density", "program": "our DFT code", "known_error": "In our tests on over 100 crystals, our DFT code's and VASP's mean charges of an element differed by 0.01 e in the median, and by about 0.3 e at most, in perchlorates, where our DFT code's match a calculation with all the electrons."}, "notes": ["Sites are numbered by element in the order of the structure's list, and are given only where an element's atoms differ by 0.05 e or more.", "A Bader charge is not an oxidation state: in a salt it's usually smaller, and in an alloy it also counts how the atoms share the space.", "Our own script averages the atoms' charges, and gives any maximum of the density on a bond between two like atoms of a non-metal or metalloid to those atoms.", "Electrons between the atoms, as in an electride, count as an atom's unless the density has a maximum there.", "The values leave out spin–orbit coupling."], "structure": {"cell": {"a": 16.031, "b": 4.043, "c": 9.677, "beta": 105.35}, "sites": [["Ca", "2a", 0, 0, 0], ["Ca", "4i", 0.1547, 0, 0.7071], ["Pt", "4i", 0.2008, 0, 0.1087], ["Pt", "4i", 0.3515, 0, 0.5582], ["Pt", "4i", 0.4893, 0, 0.236], ["Si", "2d", 0, 0.5, 0.5], ["Si", "4i", 0.0424, 0, 0.3768], ["Si", "4i", 0.2206, 0, 0.37], ["Si", "4i", 0.349, 0, 0.0616], ["Si", "4i", 0.3671, 0, 0.8186]], "relaxed_in": "r²SCAN", "starting_structure": "a calculated one from the Alexandria database"}, "values": {"mean_charges_e": {"Ca": 1.41, "Pt": -1.64, "Si": 0.62}, "charges_of_unlike_sites_e": {"Pt1": -1.59, "Pt2": -1.73, "Pt3": -1.6, "Si1": 0.46, "Si2": 0.47, "Si3": 0.94, "Si4": 0.44, "Si5": 0.71}, "mean_basin_volumes_Å3": {"Ca": 12.7, "Pt": 23.9, "Si": 13.4}}, "ground_state": {"method": "r²SCAN", "program": "our DFT code", "energy_above_hull_meV_per_atom": 100, "magnetic_order": "none"}, "run_times": {"this_property": ["Our DFT code, r²SCAN single point with Bader charges (18 atoms, 288 k-points): 22 s on 16 vCPUs (Intel Xeon)."]}}